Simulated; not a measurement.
{"material": "amorphous SiO₂/largely crystalline HfO₂ with an oxide layer of 50% Mg and 50% Sr", "family": "dipole layers between amorphous silica and largely crystalline hafnia", "design": {"dopant": "Mg", "codopant": "Sr", "share": 50}, "added_cations_1e14_per_cm2": {"Mg": 3.63, "Sr": 3.63}, "method": "Learned potentials made this structure. NEP89 quenched the two films, and PET-MAD relaxed them, and then, with every mass set to 25 u, melted the middle of the stack at 5000 K, held it at 3200 K for 4.5 ps, cooled it to 1400 K in 9 ps and then to 100 K, and relaxed it. r²SCAN at 500 eV (PAW, Γ point, dipole correction) then relaxed it for up to 12 steps, towards 0.12 eV/Å. Atoms tagged 0 stayed where the potentials put them, and those tagged 2 moved as one body. The undoped stacks' and crystalline oxides' values were calculated beforehand in the DFT code, with the same PAW files. A threshold shift is the vacuum step of a blank, which is the same stack with a layer of HfO₂, less this stack's.", "check_against_measurements": "This method missed its check: for six elements, differences between mean shifts were 0.32 V off, where 0.25 was allowed and predicting no change gives 0.44. That supports a large change's direction, and not its size. The other quantities are unchecked. Measured with Sr alone, in other stacks: the most negative of five caps of unknown dose (Kirsch et al., Applied Physics Letters, 2008), whose shifts were 0.25 to 0.6 V in size (Sivasubramani et al., VLSI Symposium 2007).", "limits": "There is no silicon channel, gate metal or fixed charge, and the layer was put at the interface by hand. The potentials have no explicit long-range electrostatics. PET-MAD's energies favour large dipoles more than r²SCAN's do, so it probably exaggerates differences between layers. The slab's free faces can set its gap. The melt's height is fixed by an assumed volume for each oxide, which the added thickness mostly repeats.", "note": "This is one small glass. Its step scatters from glass to glass by 0.6 to 1.2 V, depending on the layer, so only the mean of many is a prediction. A state's shares are as the DFT code divides it among the atoms, and another division would give other shares.", "zero_of_the_shifts": "The blank only adds HfO₂ to HfO₂, which should shift nothing, yet its vacuum step lies 0.26 ± 0.05 V from that of the stack with no layer, for an unknown cause. So the zero of these shifts is unsure by about that much, and those from the blank were mostly more negative than the measured ones.", "threshold_shift_of_all_cells_V": {"mean": -0.717, "standard_error": 0.08, "cells": 128, "mean_from_the_stack_with_no_layer": -0.452}, "r2SCAN": {"vacuum_step_hafnia_less_silica_eV": -1.22, "slab_gap_eV": 3.995, "highest_filled_state_shares": {"O": 0.94, "Si": 0.0, "Hf": 0.03, "Sr": 0.01, "Mg": 0.02}, "lowest_empty_state_shares": {"O": 0.41, "Si": 0.0, "Hf": 0.59, "Sr": 0.0, "Mg": 0.0}, "threshold_shift_V": -0.641, "largest_force_left_eV_per_angstrom": 0.108, "dopants": {"Mg": {"effective_coordination_number": 4.48, "oxygen_bond_angstrom": 2.01, "share_of_its_oxygens_on_Si": 0.53, "share_of_its_oxygens_on_Hf": 0.47}, "Sr": {"effective_coordination_number": 5.07, "oxygen_bond_angstrom": 2.513, "share_of_its_oxygens_on_Si": 0.74, "share_of_its_oxygens_on_Hf": 0.37}}, "Si_O_Si_bridges": 41, "oxygens_on_one_Si": 14, "O_O_bonds": 0}, "structure_from_the_learned_potentials": {"cell_angstrom": [10.5, 10.5, 28.0], "elements": "O O O O Si O Si O O O O O Si O O Si Si Si O Si Si O O O Si O Si O O Si O O O Si O O O O O Si Si O O Si O O O O O Si Si O O O O O O Si Si O Si O O O Si Si O O Si O O Si O Hf Hf O O O O O O O O O O O O Hf O O Hf Hf O O O Hf Hf O O Hf O Hf Hf O Hf Hf Hf Hf O O Hf O Hf O O O O O O O O O O Hf O O O O Hf Hf Hf Hf O O O O Hf O Hf O O Hf O O O O Sr O Mg O Sr O Sr Mg O Mg O Mg O Sr", "tags": "0100111100100001010001101111000100100000111011001000101111110001101011012121122222111221122212221112111211211122221211112111212221121222222121111111111111111111", "positions_angstrom": [[7.958, 3.794, 7.412], [6.117, 8.638, 9.858], [5.118, 6.359, 5.111], [9.864, 5.05, 5.861], [2.854, 9.696, 9.324], [0.864, 2.888, 9.633], [1.346, 7.818, 11.393], [6.229, 10.39, 11.816], [9.252, 0.925, 7.563], [0.346, 1.408, 5.43], [4.584, 3.789, 11.56], [6.62, 9.999, 7.425], [1.799, 3.466, 8.374], [5.679, 4.941, 7.2], [5.818, 0.955, 5.252], [8.668, 0.073, 15.36], [1.825, 1.175, 6.107], [6.104, 8.756, 11.523], [1.164, 7.209, 6.318], [4.845, 2.131, 5.803], [5.746, 4.946, 5.568], [6.068, 3.717, 9.46], [5.043, 1.578, 10.274], [1.703, 10.051, 6.113], [0.904, 1.371, 10.338], [0.898, 8.096, 15.47], [7.631, 6.521, 11.398], [6.117, 5.994, 11.3], [5.318, 7.782, 7.441], [0.31, 5.913, 6.892], [3.46, 8.271, 5.766], [9.582, 6.903, 14.046], [8.858, 8.914, 8.592], [5.643, 9.071, 8.374], [2.526, 8.81, 10.695], [2.117, 8.838, 8.192], [7.311, 4.863, 5.103], [4.976, 3.59, 5.051], [1.847, 2.175, 7.395], [2.095, 8.552, 6.593], [9.438, 7.508, 9.196], [9.138, 1.601, 14.757], [7.587, 0.655, 9.643], [9.296, 1.217, 5.933], [8.4, 5.249, 12.042], [3.318, 3.562, 9.09], [4.357, 10.012, 8.692], [9.771, 6.56, 7.918], [8.262, 6.71, 9.909], [6.4, 3.652, 7.884], [5.002, 7.804, 5.841], [8.697, 2.614, 5.357], [0.166, 7.716, 10.255], [8.28, 0.032, 5.384], [10.169, 0.411, 9.876], [7.498, 8.041, 12.032], [0.813, 8.617, 12.775], [8.922, 0.056, 8.898], [6.568, 1.144, 10.818], [9.4, 9.558, 14.344], [6.719, 10.214, 5.788], [3.318, 1.574, 5.53], [5.481, 2.404, 7.313], [1.016, 1.371, 11.93], [8.964, 2.912, 15.809], [8.514, 4.124, 5.915], [2.283, 0.649, 9.75], [6.064, 8.851, 5.163], [4.559, 3.158, 10.103], [4.787, 8.343, 12.318], [1.253, 4.799, 7.625], [10.428, 8.251, 14.168], [6.308, 2.457, 21.125], [9.215, 9.512, 18.782], [7.772, 2.455, 22.518], [0.59, 9.396, 17.877], [7.644, 0.808, 18.685], [1.054, 5.958, 21.128], [1.055, 9.462, 21.125], [1.057, 2.461, 21.135], [9.03, 9.471, 20.927], [3.818, 7.711, 22.884], [7.823, 8.086, 18.466], [2.15, 2.677, 17.206], [1.397, 0.841, 15.43], [6.625, 4.203, 22.947], [3.782, 9.472, 20.929], [0.887, 0.808, 17.329], [7.477, 2.796, 16.482], [3.817, 4.209, 22.895], [5.194, 7.706, 21.418], [7.777, 5.954, 22.517], [4.072, 1.332, 14.206], [1.38, 7.71, 22.937], [9.033, 2.458, 20.936], [5.188, 0.708, 21.417], [2.949, 2.563, 15.21], [10.178, 7.611, 19.249], [2.16, 5.787, 17.254], [10.439, 0.71, 21.42], [4.977, 0.78, 19.28], [6.151, 0.734, 17.38], [3.825, 9.43, 18.852], [6.63, 7.705, 22.943], [3.66, 5.925, 18.774], [5.872, 4.511, 16.446], [7.777, 9.459, 22.514], [3.676, 2.52, 18.802], [10.21, 0.91, 19.257], [2.609, 7.844, 18.548], [2.527, 5.958, 22.514], [6.304, 9.457, 21.128], [2.525, 2.459, 22.522], [9.064, 4.209, 22.891], [9.98, 2.663, 17.128], [1.373, 0.708, 22.946], [10.121, 5.871, 17.331], [7.425, 6.053, 16.907], [2.603, 0.534, 18.428], [5.214, 9.453, 17.361], [9.064, 0.707, 22.892], [2.396, 4.192, 19.196], [10.201, 4.096, 19.327], [8.608, 6.09, 18.651], [6.622, 0.708, 22.943], [6.586, 4.847, 14.664], [3.815, 0.71, 22.891], [1.376, 4.212, 22.949], [10.442, 7.71, 21.415], [8.685, 2.593, 18.914], [0.961, 7.478, 17.381], [10.441, 4.207, 21.423], [1.526, 3.234, 14.082], [9.032, 5.96, 20.931], [9.069, 7.712, 22.884], [3.784, 5.955, 20.931], [2.526, 9.462, 22.512], [3.782, 2.462, 20.936], [5.189, 4.204, 21.422], [4.856, 6.086, 17.188], [6.306, 5.953, 21.132], [0.976, 4.269, 17.799], [4.988, 7.647, 19.343], [4.873, 4.174, 19.218], [7.168, 2.307, 11.743], [9.37, 4.191, 15.003], [3.39, 10.391, 12.526], [7.689, 4.263, 18.879], [0.516, 1.556, 13.791], [1.908, 6.417, 11.89], [0.15, 4.921, 12.907], [9.296, 10.496, 16.83], [6.207, 2.271, 13.992], [6.109, 7.589, 17.624], [7.062, 0.183, 15.528], [8.271, 5.818, 15.04], [4.94, 2.323, 17.139], [6.771, 4.16, 11.362], [4.241, 4.057, 15.277], [4.263, 5.909, 12.787]]}, "structure_after_r2SCAN": {"cell_angstrom": [10.5, 10.5, 28.0], "elements": "O O O O Si O Si O O O O O Si O O Si Si Si O Si Si O O O Si O Si O O Si O O O Si O O O O O Si Si O O Si O O O O O Si Si O O O O O O Si Si O Si O O O Si Si O O Si O O Si O Hf Hf O O O O O O O O O O O O Hf O O Hf Hf O O O Hf Hf O O Hf O Hf Hf O Hf Hf Hf Hf O O Hf O Hf O O O O O O O O O O Hf O O O O Hf Hf Hf Hf O O O O Hf O Hf O O Hf O O O O Sr O Mg O Sr O Sr Mg O Mg O Mg O Sr", "tags": "0100111100100001010001101111000100100000111011001000101111110001101011012121122222111221122212221112111211211122221211112111212221121222222121111111111111111111", "positions_angstrom": [[7.958, 3.794, 7.412], [6.097, 8.701, 9.883], [5.118, 6.359, 5.111], [9.864, 5.05, 5.861], [2.866, 9.757, 9.272], [0.823, 2.913, 9.604], [1.417, 7.921, 11.226], [6.295, 10.523, 11.793], [9.252, 0.925, 7.563], [0.346, 1.408, 5.43], [4.604, 3.804, 11.549], [6.62, 9.999, 7.425], [1.799, 3.466, 8.374], [5.679, 4.941, 7.2], [5.818, 0.955, 5.252], [8.66, 0.278, 14.91], [1.825, 1.175, 6.107], [6.037, 8.911, 11.548], [1.164, 7.209, 6.318], [4.845, 2.131, 5.803], [5.746, 4.946, 5.568], [6.046, 3.786, 9.441], [5.068, 1.622, 10.172], [1.703, 10.051, 6.113], [0.922, 1.362, 10.231], [0.963, 8.425, 15.049], [7.501, 6.657, 11.336], [6.014, 6.117, 11.134], [5.318, 7.782, 7.441], [0.31, 5.913, 6.892], [3.46, 8.271, 5.766], [9.646, 7.055, 13.713], [8.858, 8.914, 8.592], [5.643, 9.071, 8.374], [2.599, 8.931, 10.661], [2.117, 8.838, 8.192], [7.311, 4.863, 5.103], [4.976, 3.59, 5.051], [1.847, 2.175, 7.395], [2.095, 8.552, 6.593], [9.456, 7.525, 9.164], [9.117, 1.793, 14.296], [7.575, 0.658, 9.561], [9.296, 1.217, 5.933], [8.215, 5.44, 12.137], [3.3, 3.589, 9.098], [4.357, 10.012, 8.692], [9.771, 6.56, 7.918], [8.312, 6.749, 9.942], [6.4, 3.652, 7.884], [5.002, 7.804, 5.841], [8.697, 2.614, 5.357], [0.253, 7.707, 10.116], [8.28, 0.032, 5.384], [10.15, 0.411, 9.874], [7.404, 8.128, 12.044], [0.8, 8.803, 12.481], [8.92, 0.054, 8.884], [6.586, 1.216, 10.714], [9.334, 9.704, 13.935], [6.719, 10.214, 5.788], [3.318, 1.574, 5.53], [5.481, 2.404, 7.313], [1.15, 1.31, 11.798], [8.976, 3.1, 15.352], [8.514, 4.124, 5.915], [2.233, 0.705, 9.51], [6.064, 8.851, 5.163], [4.562, 3.184, 10.08], [4.756, 8.492, 12.395], [1.253, 4.799, 7.625], [10.396, 8.438, 13.82], [6.35, 2.773, 20.567], [9.224, 9.812, 18.257], [7.815, 2.77, 21.96], [0.638, 9.693, 17.429], [7.702, 1.032, 18.244], [1.097, 6.273, 20.571], [1.098, 9.778, 20.567], [1.1, 2.776, 20.577], [9.073, 9.786, 20.37], [3.862, 8.027, 22.326], [7.867, 8.384, 17.829], [2.179, 2.941, 16.723], [1.461, 1.03, 14.962], [6.668, 4.518, 22.389], [3.825, 9.787, 20.371], [0.931, 1.081, 16.869], [7.562, 2.922, 16.153], [3.86, 4.525, 22.337], [5.238, 8.021, 20.861], [7.82, 6.27, 21.959], [4.029, 1.528, 13.894], [1.423, 8.026, 22.379], [9.076, 2.774, 20.378], [5.232, 1.023, 20.859], [2.932, 2.859, 14.756], [10.177, 7.893, 18.711], [2.183, 6.111, 16.745], [10.482, 1.026, 20.862], [5.031, 1.086, 18.738], [6.209, 1.02, 16.94], [3.858, 9.721, 18.31], [6.673, 8.021, 22.385], [3.693, 6.257, 18.216], [5.834, 4.735, 16.07], [7.82, 9.775, 21.956], [3.707, 2.828, 18.26], [10.254, 1.233, 18.717], [2.636, 8.151, 18.064], [2.57, 6.273, 21.956], [6.347, 9.772, 20.571], [2.568, 2.774, 21.965], [9.107, 4.525, 22.333], [10.066, 2.915, 16.604], [1.416, 1.023, 22.388], [10.154, 6.149, 16.805], [7.412, 6.265, 16.34], [2.659, 0.838, 17.937], [5.21, 9.766, 16.807], [9.107, 1.022, 22.334], [2.446, 4.505, 18.654], [10.243, 4.375, 18.774], [8.613, 6.371, 18.059], [6.664, 1.023, 22.385], [6.497, 4.795, 14.241], [3.858, 1.026, 22.333], [1.419, 4.527, 22.391], [10.485, 8.026, 20.858], [8.726, 2.874, 18.358], [0.967, 7.769, 16.944], [10.484, 4.523, 20.865], [1.465, 3.508, 13.674], [9.074, 6.276, 20.374], [9.112, 8.027, 22.327], [3.827, 6.271, 20.373], [2.569, 9.778, 21.955], [3.825, 2.778, 20.379], [5.232, 4.52, 20.864], [4.867, 6.429, 16.623], [6.349, 6.269, 20.574], [1.017, 4.567, 17.262], [5.047, 7.96, 18.781], [4.932, 4.493, 18.581], [7.243, 2.427, 11.536], [9.34, 4.369, 14.533], [3.002, 10.134, 13.027], [7.721, 4.55, 18.336], [0.48, 1.822, 13.461], [1.983, 6.554, 11.791], [0.131, 5.101, 12.48], [9.343, 10.782, 16.351], [6.172, 2.277, 13.664], [6.14, 7.906, 17.011], [7.066, 0.354, 15.103], [8.155, 5.898, 14.32], [5.009, 2.62, 16.616], [6.676, 4.285, 11.36], [4.089, 4.426, 14.951], [4.223, 5.974, 12.755]]}, "run_times": ["melt and quench of 2 cells with the learned potential PET-MAD, 64 runs (160 atoms): 1,977 to 6,755 s each on 4 vCPUs (AMD EPYC, Intel Xeon).", "r²SCAN relaxation, 128 runs (160 atoms): 87 to 1,146 s each on 16 vCPUs (AMD EPYC, Intel Xeon).", "HSE06 single point, 4 runs (160 atoms): 406 to 487 s each on 16 vCPUs (AMD EPYC)."]}